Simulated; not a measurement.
{"formula": "NaLi2CuBr4", "space_group": "I-42m", "property": "point defect", "of": {"defect": "Br vacancy"}, "method": {"name": "DD-RSH-CAM supercell at one k-point, with the atoms held where r²SCAN+rVV10 left them after a search in PBEsol, and corrected for its size", "program": "VASP 6.6.1, with our DFT code for the band gap and the permittivities, and pydefect 0.10.1 for the correction", "known_error": "Seven anion vacancies' levels were 0.2 eV from measured ones on average."}, "notes": ["Charges from +1 to −1 were calculated, in a supercell of 48 atoms whose images lie 11.1 Å apart. There, at one mean-value k-point, away from Γ, VASP relaxed eight defect structures with PBEsol, and then, with r²SCAN+rVV10, the best at each charge that the defect held. A relaxation stops, often at its first step in the second functional, once it is predicted to gain under 4 meV more in the first or 8 meV in the second, and that gain is counted. One that runs out of steps may have up to 50 meV left. The size correction (after Kumagai and Oba) uses a static permittivity of 4.7.", "Only the nearest neighbours are listed, so longer bonds may be left out.", "The remaining notes are on the crystal's structure and ground state.", "r²SCAN binds monovalent Cu in halides too weakly against divalent Cu and the metal, by 0.3 to 0.5 eV for each Cu atom in our tests against measurement. So it makes the real CuCl, CuBr and CuI unstable, and halides with less Cu too stable.", "r²SCAN+rVV10 puts Cu's and Ag's filled d levels too high, so such a compound's gap is typically 1 to 2 eV too narrow, and can close."], "caution": "Some of these results are doubtful; see the notes after them.", "values": {"host_band_gap_eV": 6.67, "stable_charges": [1, 0, -1], "transition_levels": [{"charges": "+1/0", "above_valence_band_eV": 4.8, "below_conduction_band_eV": 1.87}, {"charges": "0/-1", "above_valence_band_eV": 4.84, "below_conduction_band_eV": 1.83}]}, "structure": {"cell": {"a": 6.039, "c": 11.353}, "sites": [["Na", "2a", 0, 0, 0], ["Li", "4d", 0, 0.5, 0.25], ["Cu", "2b", 0, 0, 0.5], ["Br", "8i", 0.2263, 0.2263, 0.3675]], "relaxed_in": "r²SCAN+rVV10", "starting_structure": "a calculated one from the Alexandria database"}, "ground_state": {"method": "r²SCAN+rVV10", "program": "our DFT code", "energy_above_hull_meV_per_atom": 66, "magnetic_order": "none"}, "notes_on_the_results": {"notes": ["VASP then ran DD-RSH-CAM on three of the defect's structures and on the perfect cell, with the atoms held. Those are the states that were stable in r²SCAN or might become so, and the hybrid hasn't tested any other charge. The valence-band top is the perfect cell's highest level, moved by r²SCAN's step from its k-point to the true top, and the gap of 6.7 eV is DD-RSH-CAM's by our DFT code. DD-RSH-CAM's share of exact exchange falls from 100% at short range to 34% at long range, which is the inverse of the crystal's electronic permittivity, and is half way between at 0.4 Å. In our tests DD-RSH-CAM gives Cu₂O its measured gap, but makes those of CuCl, CuBr and CuI 0.5 to 0.8 eV too wide.", "As the Fermi level rises through the gap, the defect's charge goes from +1 to 0, then −1. (+1/0) lies 4.80 eV above the valence-band top and 1.87 eV below the conduction-band bottom. (0/−1) lies 4.84 eV above the valence-band top and 1.83 eV below the conduction-band bottom.", "Counting from the valence-band top, the study from r²SCAN+rVV10's energies, in HSE06's gap of 4.0 eV, has (+1/−1) at 2.65 eV. That puts (+1/−1) 1.38 eV below HSE06's conduction-band bottom.", "At a charge of +1, one Na atom nearby moves 1.7 Å away from the site, and then has 4 Br at 2.76 to 3.13 Å, 1 Cu at 3.14 Å and 2 Li at 3.23 Å. At a charge of 0, with one unpaired electron and 41% of the atoms' spin on one Cu, its nearest Cu (at first 2.45 Å away) moves about 0.55 Å inwards, its 2 nearest Li (at first 2.53 Å away) move about 0.05 Å inwards, and its nearest Na (at first 2.78 Å away) moves about 0.5 Å inwards. At a charge of −1, one Cu atom nearby moves 1.8 Å towards the site, and then has 2 Li at 2.58 Å, 1 Br at 2.71 Å and 1 Na at 2.88 Å.", "The charge 0 is stable by only 0.02 eV, which is within this method's error, so it may not be stable at all."]}, "run_times": {"this_property": ["Our DFT code, r²SCAN DFPT permittivity and Born charges with their ground state (8 atoms, 75 k-points, further k-points of its own for the field's response): 10 s on 4 vCPUs (AMD EPYC).", "Our DFT code, RPA@r²SCAN dielectric matrix at one q-point with its ground state (8 atoms, 4 k-points, 863 empty bands, 150 eV screening cutoff): 8 s on 16 vCPUs (AMD EPYC).", "Our DFT code, DD-RSH-CAM single point (8 atoms, 75 k-points): 20 s on 16 vCPUs (AMD EPYC).", "Our DFT code, r²SCAN single point, 2 runs (8 atoms): 10 s (75 k-points) and 13 s (200 k-points) on 4 vCPUs (Intel Xeon).", "Our DFT code, r²SCAN single point with band energies, 3 runs (8 atoms): from 11 s (75 k-points, bands at 3 k-points) to 16 s (75 k-points, bands at 49 k-points) on 4 vCPUs (Intel Xeon), summing to 40 s.", "Our DFT code, HSE06 single point (8 atoms, 75 k-points): 33 s on 16 vCPUs (Intel Xeon).", "Our DFT code, r²SCAN DFPT Γ-point phonons, permittivity and Born charges with their ground state (8 atoms, 75 k-points, further k-points of its own for the field's response): 25 s on 16 vCPUs (Intel Xeon).", "pydefect, finite-size charge corrections, 9 runs: 2 s each on 4 vCPUs, summing to 18 s.", "Its runs, timed or not, include those on the perfect crystal, and the semilocal search for the defect's structures."]}}